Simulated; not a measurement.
{"formula": "Y4SnSe2", "space_group": "Cmcm", "property": "relaxed structure and formation energy", "method": {"name": "r²SCAN+rVV10", "program": "dft", "known_error": "On compounds with a large volume per atom in our tests, it missed measured formation enthalpies by 0.06 eV per atom and volumes by 1.7% on average. Its competing phases and elements may have used any of our builds. Put on one zero, their energies agreed within 0.13 meV per atom in nine of ten, but about one magnetic run in fifty ended in another state."}, "notes": ["A learned potential took the relaxation's first steps, and DFT finished it. No distortion of lower symmetry was looked for, except any that an order of spins or orbitals brings, so the crystal may be unstable against one.", "The values with spin–orbit coupling rest on a further run, with no atom moved and the spins started along c. All the others leave it out.", "The hull is built from a list of measured and predicted phases of these elements, in the same method. Most of those were relaxed by a learned potential and then loosely by DFT, which in a few left the potential's cell as it was.", "In our tests the cohesive energies of 22 transition metals missed by 0.4 eV per atom on average, and a compound carries its elements' errors in proportion.", "The states at the Fermi level are averaged over about 0.1 eV.", "A label such as Y1 counts that element's sites, in the structure's order.", "The formation energy is relative to hcp Y (ferromagnetic in r²SCAN+rVV10, unlike the real metal; the moments lower that metal by about 40 meV per Y atom), grey Sn and trigonal Se.", "Our list of phases has no other structure of this formula, so none was compared."], "caution": "Some of these results are doubtful; see the notes after them.", "structure": {"cell": {"a": 4.164, "b": 13.173, "c": 13.606}, "sites": [["Y", "4a", 0, 0, 0], ["Y", "4c", 0, 0.4391, 0.25], ["Y", "8f", 0, 0.2704, 0.6233], ["Sn", "4c", 0, 0.1072, 0.25], ["Se", "8f", 0, 0.3647, 0.0592]], "relaxed_in": "r²SCAN+rVV10", "before_relaxation": {"source": "a calculated one from the Alexandria database", "space_group": "Cmcm", "cell": {"a": 4.2, "b": 13.186, "c": 13.711}, "sites": [["Y", "4a", 0, 0, 0], ["Y", "4c", 0, 0.4392, 0.25], ["Y", "8f", 0, 0.2705, 0.6234], ["Sn", "4c", 0, 0.1079, 0.25], ["Se", "8f", 0, 0.3643, 0.0593]]}}, "values": {"formation_energy_eV_per_atom": -1.472, "energy_above_hull_meV_per_atom": 35, "cohesive_energy_eV_per_atom": 5.22, "band_gap_eV": 0.0, "states_at_fermi_level_per_eV_per_atom": 0.63, "unenhanced_sommerfeld_coefficient_mJ_per_K2_per_mol_of_atoms": 1.48, "density_g_per_cm3": 5.63, "volume_Å3_per_atom": 26.65, "magnetic_order": "ferromagnetic", "kind_of_order_is_decided_in_this_method": false, "net_moment_μB_per_formula_unit": 0.29, "formation_energy_with_spin_orbit_eV_per_atom": -1.472, "band_gap_with_spin_orbit_eV": 0.0, "dimensions_of_bonding": 3, "is_polar": false, "nearest_neighbours_Å": {"Y–Se": 2.78, "Y–Sn": 3.04}, "neighbours": {"Y1": "4 Se at 2.86 Å and 2 Sn at 3.68 Å [YSe₄ square, angles 86 to 94°]", "Y2": "2 Se at 2.78 Å and 2 Sn at 3.04 Å", "Y3": "3 Se (1 at 2.78 and 2 at 2.87 Å), 2 Sn at 3.15 Å and 1 Y at 3.45 Å", "Sn": "8 Y (2 at 3.04, 4 at 3.15 and 2 at 3.68 Å) [1 more Y at 4.37 Å]", "Se": "6 Y (2 at 2.78, 2 at 2.86 and 2 at 2.87 Å) [SeY₆ octahedron, angles 86 to 94°]"}, "lowest_mixture_of_other_formulas": [{"formula": "YSe", "space_group": "Fm-3m", "share_of_atoms": 0.571, "formation_energy_eV_per_atom": -2.041, "structure_is_from": "the Materials Project"}, {"formula": "Y5Sn3", "space_group": "P6_3/mcm", "share_of_atoms": 0.381, "formation_energy_eV_per_atom": -0.895, "structure_is_from": "the Materials Project"}, {"formula": "Y", "share_of_atoms": 0.048}], "energy_above_that_mixture_meV_per_atom": 35}, "notes_on_the_results": {"notes": ["Through its 4 Se, Y1 shares edges with 4 Y, and corners with 12 Y (Y–Se–Y 92 to 179°). Through its 2 Se, Y2 shares corners with 10 Y (Y–Se–Y 86 to 174°). Through its 3 Se, Y3 shares edges with 3 Y, and corners with 9 Y (Y–Se–Y 86 to 179°). That count leaves out Sn.", "The magnetic order is undecided, since the lowest states are too close to rank with confidence. DFT often gives a metal weak moments that the real one lacks, so this one's may not be real.", "Its states at the Fermi level have no value with spin–orbit coupling, since the ground state and the further runs with it and without it don't all have the same net moment, which may or may not be the coupling's doing."]}, "run_times": {"relaxation_and_ground_state": ["The learned potential PET-MAD, first guess at the structure, which DFT may not use (14 atoms): 14 s on 4 vCPUs (AMD EPYC).", "r²SCAN+rVV10 single point, 2 runs (14 atoms): 18 s (96 k-points, light settings) and 28 s (24 k-points, spin-polarised) on 4 vCPUs (AMD EPYC).", "r²SCAN+rVV10 single point, 12 runs: from 12 s to 44 s (both of those: 14 atoms, 96 k-points, spin-polarised, light settings) on 16 vCPUs, summing to 4.4 min.", "r²SCAN+rVV10 relaxation, 2 runs (14 atoms, 96 k-points): 12 s (4 steps) and 42 s (spin-polarised, 6 steps) on 16 vCPUs (AMD EPYC).", "r²SCAN+rVV10 single point with band energies (14 atoms, 240 k-points, bands at 130 k-points, spin-polarised): 66 s on 16 vCPUs (AMD EPYC).", "r²SCAN+rVV10 single point with density of states (14 atoms, 96 k-points, 768-point k-mesh for the density of states, spin-polarised): 38 s on 16 vCPUs (AMD EPYC).", "r²SCAN+rVV10+SOC single point with density of states (14 atoms, 96 k-points, 768-point k-mesh for the density of states): 3.2 min on 16 vCPUs (Intel Xeon).", "Together these used 2.8 vCPU-hours."]}}